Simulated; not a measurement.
{"formula": "AgZnCrF6", "space_group": "P-31c", "property": "band gap and magnetic moments under pressure", "method": {"name": "r²SCAN+U (U = 1 eV on Cr), from cells of slightly less and more volume with the shape and atoms relaxed, at 0 K", "program": "dft", "known_error": "In our tests of r²SCAN on nine mostly stiff crystals without moments, the gap's dE/d ln V was on average 1.0 eV from the measured one and its dE/dP 7 meV per GPa, though a soft crystal's error per GPa can be many times that, and those tests say nothing of a magnet's slopes."}, "notes": ["The remaining notes are on the crystal's structure and ground state.", "In our tests on five chlorides and bromides, the gap in r²SCAN with a U was up to 1.5 eV too narrow. We have tested no fluoride, whose gap may be several eV too narrow.", "r²SCAN+U can choose the wrong magnetic order, or give one to a crystal that really has none."], "caution": "The crystal's structure or ground state is in some doubt; see the notes after the results.", "structure": {"cell": {"a": 5.269, "c": 10.246}, "sites": [["Ag", "2b", 0, 0, 0], ["Zn", "2c", "1/3", "2/3", 0.25], ["Cr", "2d", "2/3", "1/3", 0.25], ["F", "12i", 0.0166, 0.3766, 0.647]], "relaxed_in": "r²SCAN+U (U = 1 eV on Cr)", "starting_structure": "a calculated one from the Alexandria database"}, "values": {"gap_slope_with_pressure_meV_per_GPa": -49.5, "gap_slope_with_log_volume_eV": 2.45, "least_direct_gap_slope_with_log_volume_eV": 2.45, "log_moment_slope_with_log_volume": 0.02, "hydrostatic_bulk_modulus_GPa": 49.5}, "ground_state": {"method": "r²SCAN+U", "program": "dft", "energy_above_hull_meV_per_atom": 23, "band_gap_eV": 3.04, "magnetic_order": "ferromagnetic", "kind_of_order_is_decided_in_this_method": false}, "notes_on_the_results": {"notes": ["With 2% less and more volume (steps of 0.02 in ln V), and the shape and atoms relaxed, in the same magnetic order, the pressure changes by +1.04 and −0.94 GPa, which is a bulk modulus of 49.5 GPa. Each 1% of volume changes a by 0.07% and c by 0.85%.", "The r²SCAN+U gap changes by −49 meV when squeezed and by +49 meV when stretched, so dE/d ln V is 2.45 eV and dE/dP is −49.5 meV per GPa.", "The gap stays direct, so the least direct gap has nearly the same slope.", "The integral of the spin density's size, which is 0.35 μB per atom, changes by −0.04% when squeezed and by +0.03% when stretched, so d ln m/d ln V is 0.02. The net moment doesn't change.", "The remaining notes are on the crystal's structure and ground state.", "The magnetic order is undecided, since the lowest states are too close to rank with confidence.", "The gap depends on the order: in r²SCAN+U and on the same k-points, another state, with opposed spins and no net moment, has a gap that is 0.10 eV wider."]}, "run_times": {"this_property": ["r²SCAN+U relaxation in a fixed cell, 5 runs (18 atoms, 196 k-points, spin-polarised): from 13 s (1 step) to 26 s (3 steps) on 16 vCPUs (AMD EPYC), summing to 99 s.", "r²SCAN+U single point with band energies, 3 runs (18 atoms, 196 k-points, bands at 31 k-points, spin-polarised): 13 to 18 s each on 16 vCPUs (AMD EPYC), summing to 44 s.", "Together these used 38 vCPU-minutes."]}}